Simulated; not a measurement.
{"formula": "Sr3Pd3Al8", "space_group": "Immm", "property": "Bader charges", "method": {"name": "r²SCAN, with Bader's analysis of the density", "program": "our DFT code", "known_error": "In our tests on over 100 crystals, our DFT code's and VASP's mean charges of an element differed by 0.01 e in the median, and by about 0.3 e at most, in perchlorates, where our DFT code's match a calculation with all the electrons."}, "notes": ["Sites are numbered by element in the order of the structure's list, and are given only where an element's atoms differ by 0.05 e or more.", "A Bader charge is not an oxidation state: in a salt it's usually smaller, and in an alloy it also counts how the atoms share the space.", "Our own script averages the atoms' charges, and gives any maximum of the density on a bond between two like atoms of a non-metal or metalloid to those atoms.", "Electrons between the atoms, as in an electride, count as an atom's unless the density has a maximum there."], "structure": {"cell": {"a": 4.395, "b": 10.729, "c": 12.726}, "sites": [["Sr", "2a", 0, 0, 0], ["Sr", "4i", 0, 0, 0.3228], ["Pd", "2d", 0.5, 0, 0.5], ["Pd", "4h", 0, 0.2436, 0.5], ["Al", "8l", 0, 0.2895, 0.1068], ["Al", "8l", 0, 0.3333, 0.3159]], "relaxed_in": "r²SCAN", "starting_structure": "a calculated one from the Alexandria database"}, "values": {"mean_charges_e": {"Sr": 1.34, "Pd": -2.41, "Al": 0.4}, "charges_of_unlike_sites_e": {"Sr1": 1.39, "Sr2": 1.31, "Pd1": -1.56, "Pd2": -2.83, "Al1": 0.74, "Al2": 0.06}, "mean_basin_volumes_Å3": {"Sr": 19.4, "Pd": 31.1, "Al": 18.6}}, "ground_state": {"method": "r²SCAN", "program": "our DFT code", "energy_above_hull_meV_per_atom": 77, "magnetic_order": "none"}, "run_times": {"this_property": ["Our DFT code, r²SCAN single point with Bader charges (14 atoms, 288 k-points): 27 s on 16 vCPUs (AMD EPYC)."]}}